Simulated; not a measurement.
{"formula": "Cu6Zn2Al", "space_group": "C2/m", "property": "Bader charges", "method": {"name": "r²SCAN, with Bader's analysis of the density", "program": "our DFT code", "known_error": "In our tests on over 100 crystals, our DFT code's and VASP's mean charges of an element differed by 0.01 e in the median, and by about 0.3 e at most, in perchlorates, where our DFT code's match a calculation with all the electrons."}, "notes": ["Sites are numbered by element in the order of the structure's list, and are given only where an element's atoms differ by 0.05 e or more.", "A Bader charge is not an oxidation state: in a salt it's usually smaller, and in an alloy it also counts how the atoms share the space.", "Our own script averages the atoms' charges, and gives any maximum of the density on a bond between two like atoms of a non-metal or metalloid to those atoms.", "Electrons between the atoms, as in an electride, count as an atom's unless the density has a maximum there."], "values": {"mean_charges_e": {"Cu": -0.27, "Zn": 0.09, "Al": 1.43}, "charges_of_unlike_sites_e": {"Cu1": -0.21, "Cu2": -0.54, "Cu3": -0.06}, "mean_basin_volumes_Å3": {"Cu": 12.9, "Zn": 12.3, "Al": 8.1}}, "structure": {"cell": {"a": 7.921, "b": 3.762, "c": 7.653, "beta": 105.49}, "sites": [["Cu", "4i", 0.0037, 0, 0.3358], ["Cu", "4i", 0.3353, 0, 0.1109], ["Cu", "4i", 0.3367, 0, 0.4448], ["Zn", "4i", 0.3254, 0, 0.7671], ["Al", "2a", 0, 0, 0]], "relaxed_in": "r²SCAN", "starting_structure": "a calculated one from the Alexandria database"}, "ground_state": {"method": "r²SCAN", "program": "our DFT code", "energy_above_hull_meV_per_atom": 38, "magnetic_order": "none"}, "run_times": {"this_property": ["Our DFT code, r²SCAN single point with Bader charges (9 atoms, 800 k-points): 15 s on 16 vCPUs (AMD EPYC)."]}}